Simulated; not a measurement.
{"formula": "CaAl2Si3O10", "space_group": "Cc", "property": "elastic stiffness", "method": {"name": "r²SCAN, from the stresses under strains of about 1% with the atoms relaxed, at 0 K", "program": "dft", "known_error": "In our tests of r²SCAN on semiconductors and insulators without moments, the bulk modulus was typically 6% from the measured one (167 crystals), and the shear modulus 4%, mostly too high (57)."}, "notes": ["The constants are the independent ones, in Voigt's notation, with x along a and y in the plane of a and b.", "The first three moduli are a polycrystal's, as Hill's means of Reuss's and Voigt's bounds, and they give the sound speeds and the Debye temperature. The hydrostatic bulk modulus is a single crystal's, in the limit of zero pressure. The minimum conductivity is Cahill's estimate of what vibrations alone would carry in the same solid fully disordered, at high temperature, and isn't the crystal's.", "An elastically stable crystal can still have unstable vibrations.", "The remaining notes are on the crystal's structure and ground state.", "The gap in r²SCAN is typically 20 to 30% too narrow, by our tests."], "structure": {"cell": {"a": 6.537, "b": 16.21, "c": 8.981, "beta": 106.39}, "sites": [["Ca", "4a", 0, 0.1147, 0], ["Al", "4a", 0.0192, 0.4001, 0.3693], ["Al", "4a", 0.371, 0.151, 0.4375], ["Si", "4a", 0.0735, 0.1129, 0.6615], ["Si", "4a", 0.191, 0.4884, 0.1134], ["Si", "4a", 0.1971, 0.2657, 0.1932], ["O", "4a", 0.028, 0.4359, 0.981], ["O", "4a", 0.0323, 0.2621, 0.0202], ["O", "4a", 0.1007, 0.3037, 0.3236], ["O", "4a", 0.1616, 0.4146, 0.5656], ["O", "4a", 0.1775, 0.1408, 0.5326], ["O", "4a", 0.1761, 0.463, 0.2827], ["O", "4a", 0.2411, 0.0949, 0.8323], ["O", "4a", 0.2567, 0.1691, 0.2361], ["O", "4a", 0.4097, 0.3203, 0.1995], ["O", "4a", 0.4429, 0.4744, 0.1106]], "relaxed_in": "r²SCAN", "starting_structure": "a calculated one from the Open Quantum Materials Database"}, "values": {"bulk_modulus_GPa": 43.2, "shear_modulus_GPa": 27.2, "young_modulus_GPa": 67.4, "poisson_ratio": 0.24, "elastically_stable": true, "elastic_constants_GPa": {"C11": 145, "C12": 26.3, "C13": 40.2, "C22": 49.0, "C23": 20.2, "C33": 68.6, "C44": 32.8, "C55": 33.2, "C66": 27.2, "C15": 15.1, "C25": -6.5, "C35": 6.0, "C46": 13.3}, "density_g_per_cm3": 2.46, "hydrostatic_bulk_modulus_GPa": 37.9, "bulk_modulus_bounds_GPa": [37.9, 48.5], "shear_modulus_bounds_GPa": [24.0, 30.4], "universal_anisotropy_index": 1.6, "bulk_over_shear_modulus": 1.59, "young_moduli_along_x_y_z_GPa": [110, 38.4, 53.0], "linear_compressibilities_along_x_y_z_per_TPa": [1.4, 16.1, 8.94], "longitudinal_sound_speed_km_per_s": 5.68, "transverse_sound_speed_km_per_s": 3.32, "mean_sound_speed_km_per_s": 3.69, "debye_temperature_K": 452, "minimum_lattice_thermal_conductivity_W_per_m_K": 1.2}, "ground_state": {"method": "r²SCAN", "program": "dft", "energy_above_hull_meV_per_atom": 83, "magnetic_order": "none"}, "run_times": {"this_property": ["r²SCAN relaxation in a fixed cell for the elastic constants, 9 runs (32 atoms, 45 k-points): from 19 s (2 steps) to 91 s (6 steps) on 16 vCPUs (AMD EPYC), summing to 6.3 min."]}}